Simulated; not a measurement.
{"formula": "K2Cu3(SeO3)4", "space_group": "P-1", "property": "relaxed structure and formation energy", "method": {"name": "r²SCAN", "program": "dft", "known_error": "On oxides and halides in our tests, it missed measured formation enthalpies by 0.07 eV per atom and volumes by 1% on average. Its competing phases and elements may have used any of our builds. Put on one zero, their energies agreed within 0.13 meV per atom in nine of ten, but about one magnetic run in fifty ended in another state."}, "notes": ["A learned potential took the relaxation's first steps, and DFT finished it. No distortion of lower symmetry was looked for, except any that an order of spins or orbitals brings, so the crystal may be unstable against one.", "The hull is built from a list of measured and predicted phases of these elements, in the same method. Most of those were relaxed by a learned potential and then loosely by DFT, which in a few left the potential's cell as it was.", "In our tests the cohesive energies of 22 transition metals missed by 0.4 eV per atom on average, and a compound carries its elements' errors in proportion.", "A label such as Cu1 counts that element's sites, in the structure's order.", "The formation energy is relative to bcc K, fcc Cu, trigonal Se and O₂ molecules.", "Our list of phases has no other structure of this formula, so none was compared.", "r²SCAN binds monovalent Cu in oxides too weakly against divalent Cu and the metal, by about 0.1 eV for each Cu atom in our test against measurement. So it makes Cu₂O unstable against CuO and Cu, though the real one is stable.", "Its gap is called direct or indirect in the zone of the magnetic cell, which is twice as large as the crystal's primitive cell and folds its bands.", "r²SCAN can choose the wrong magnetic order, or give one to a crystal that really has none."], "caution": "Some of these results are doubtful; see the notes after them.", "values": {"formation_energy_eV_per_atom": -1.046, "energy_above_hull_meV_per_atom": 0, "cohesive_energy_eV_per_atom": 3.79, "band_gap_eV": 1.16, "gap_is_direct": false, "least_direct_gap_eV": 1.18, "density_g_per_cm3": 4.18, "volume_Å3_per_atom": 14.71, "magnetic_order": "antiferromagnetic", "kind_of_order_is_decided_in_this_method": true, "net_moment_μB_per_formula_unit": 0.0, "dimensions_of_bonding": 3, "is_polar": false, "nearest_neighbours_Å": {"Se–O": 1.65, "Cu–O": 1.92, "K–O": 2.74}, "neighbours": {"K": "11 O at 2.74 to 3.47 Å", "Cu1": "6 O (2 at 1.96, 2 at 2.01 and 2 at 2.37 Å) [CuO₆ octahedron, uneven bonds, angles 85 to 95°]", "Cu2": "5 O (4 at 1.92 to 1.99 and 1 at 2.64 Å)", "Se1 and Se2": "3 O at 1.65 to 1.78 Å [SeO₃ trigonal pyramid]", "O1 and O6": "1 Se at 1.70 to 1.71 Å, 1 Cu at 1.92 to 1.94 Å (Se–O–Cu 129 to 133°) and 2 K at 2.74 to 2.98 Å", "O2": "1 Se at 1.71 Å, 1 Cu at 1.96 Å (Se–O–Cu 130°) and 1 K at 2.90 Å", "O3": "1 Se at 1.78 Å, 2 Cu at 1.99 and 2.01 Å and 2 K at 3.46 and 3.47 Å", "O4": "1 Se at 1.73 Å, 2 Cu at 1.95 and 2.37 Å and 2 K at 3.33 and 3.34 Å", "O5": "1 Se at 1.65 Å, 1 Cu at 2.64 Å and 2 K at 2.76 and 2.83 Å"}, "shortest_distances_of_other_pairs_Å": {"Cu–Se": 2.77, "K–Se": 3.48, "Cu–Cu": 3.53, "K–Cu": 3.54}, "lowest_mixture_of_other_formulas": [{"formula": "K2Cu(SeO3)2", "space_group": "P-1", "share_of_atoms": 0.524, "formation_energy_eV_per_atom": -1.263, "structure_is_by_analogy": true}, {"formula": "CuSeO3", "space_group": "Pbca", "share_of_atoms": 0.476, "formation_energy_eV_per_atom": -0.789, "structure_is_from": "the Materials Project"}], "energy_above_that_mixture_meV_per_atom": -8}, "structure": {"cell": {"a": 5.435, "b": 7.232, "c": 8.376, "alpha": 96.68, "beta": 108.44, "gamma": 92.81}, "sites": [["K", "2i", 0.1483, 0.5804, 0.2894], ["Cu", "1a", 0, 0, 0], ["Cu", "2i", 0.3971, 0.7424, 0.776], ["Se", "2i", 0.1983, 0.1352, 0.4186], ["Se", "2i", 0.427, 0.1885, 0.8728], ["O", "2i", 0.0508, 0.7245, 0.6101], ["O", "2i", 0.1148, 0.9707, 0.2421], ["O", "2i", 0.2714, 0.2128, 0.0308], ["O", "2i", 0.272, 0.7606, 0.9705], ["O", "2i", 0.3751, 0.3769, 0.7773], ["O", "2i", 0.4426, 0.2785, 0.3986]], "relaxed_in": "r²SCAN", "before_relaxation": {"source": "a calculated one from the Materials Project", "space_group": "P-1", "cell": {"a": 5.501, "b": 7.483, "c": 8.576, "alpha": 96.21, "beta": 108.39, "gamma": 93.19}, "sites": [["K", "2i", 0.1523, 0.5837, 0.2996], ["Cu", "1a", 0, 0, 0], ["Cu", "2i", 0.4008, 0.7482, 0.7814], ["Se", "2i", 0.1952, 0.1357, 0.4125], ["Se", "2i", 0.4242, 0.1855, 0.8706], ["O", "2i", 0.0542, 0.7265, 0.6161], ["O", "2i", 0.1128, 0.9713, 0.2404], ["O", "2i", 0.2683, 0.2097, 0.0285], ["O", "2i", 0.2753, 0.7625, 0.9722], ["O", "2i", 0.3725, 0.3691, 0.7735], ["O", "2i", 0.4423, 0.2766, 0.3928]]}}, "notes_on_the_results": {"notes": ["Through its 6 O, Cu1 shares corners with 4 Cu (Cu–O–Cu 118 to 124°) and 6 Se. Through its 5 O, Cu2 shares an edge with 1 Se, and corners with 2 Cu (Cu–O–Cu 118 to 124°) and 3 Se. Through its 3 O, Se1 shares corners with 3 Cu. Through its 3 O, Se2 shares an edge with 1 Cu, and corners with 3 Cu. That count leaves out K.", "Without a U, the gap in r²SCAN of a compound with moments on an open d shell can be several times too narrow."]}, "run_times": {"relaxation_and_ground_state": ["The learned potential PET-MAD, first guess at the structure, which DFT may not use (21 atoms): 12 s on 4 vCPUs (Intel Xeon).", "r²SCAN single point, 24 runs: from 10 s (21 atoms, 72 k-points, light settings) to 63 s (42 atoms, 80 k-points, spin-polarised) on 16 vCPUs (AMD EPYC), summing to 9.6 min.", "r²SCAN relaxation (21 atoms, 72 k-points, spin-polarised, 8 steps): 48 s on 16 vCPUs (AMD EPYC).", "r²SCAN single point with band energies, 2 runs (42 atoms, 80 k-points, spin-polarised): 1.9 min (bands at 52 k-points) and 2.1 min (bands at 97 k-points) on 16 vCPUs (AMD EPYC).", "Together these used 3.9 vCPU-hours."]}}